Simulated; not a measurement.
{"formula": "ScMgIr2", "space_group": "P4/mmm", "property": "electric field gradients and quadrupole couplings", "method": {"name": "r²SCAN", "program": "dft", "known_error": "These runs use's own PAW data, which differ from the ground state's."}, "notes": ["The gradients are for atoms at rest. Vzz is the tensor's principal value of largest size. A coupling is the size of eQVzz/h, for the isotope's tabulated quadrupole moment Q (Stone, IAEA, INDC(NDS)-0833, 2021).", "Spin–orbit coupling is left out, which can move the gradients at and beside Ir. In our tests it moved some heavy elements' by next to nothing, and Bi's in Bi₂Se₃ by over half."], "caution": "Some of these results are doubtful; see the notes after them.", "structure": {"cell": {"a": 4.422, "c": 3.194}, "sites": [["Sc", "1a", 0, 0, 0], ["Mg", "1c", 0.5, 0.5, 0], ["Ir", "2e", 0, 0.5, 0.5]], "relaxed_in": "r²SCAN", "starting_structure": "a calculated one from the Open Quantum Materials Database"}, "values": {"sites": {"Sc": {"Vzz_1e21_V_per_m2": 0.03}, "Mg": {"Vzz_1e21_V_per_m2": 0.03}, "Ir": {"Vzz_1e21_V_per_m2": -10.8, "asymmetry": 0.43, "Vzz_axis": "at right angles to c", "isotope": "191Ir", "quadrupole_coupling_size_MHz": 214, "highest_NQR_line_MHz": 110}}}, "ground_state": {"method": "r²SCAN", "program": "dft", "energy_above_hull_meV_per_atom": 11, "magnetic_order": "none"}, "notes_on_the_results": {"notes": ["By Löwdin's projections in the DFT code, Ir's d orbitals hold 8.34 electrons, and dxy + dx²−y² − (dxz + dyz)/2 − dz² is −0.11, with z along the axis of Vzz. These counts move charge from anions to cations, so they compare only between sites with like neighbours, and to about 0.03 electron. A positive imbalance makes Vzz more positive, but uneven p orbitals, which aren't counted, often outweigh it.", "The gradient at Ir is less sure than the known error says.", "At Sc and Mg, a coarser mesh of k-points may change the gradient by up to a quarter, or by 0.04 × 10²¹ V/m² where it is small.", "At Sc the asymmetry comes out as 0.00, and 45Sc's coupling and highest NQR line as 0.177 and 0.038 MHz. Only Vzz is given as a value, and it shows only that the gradient is near zero, since in a metal so small a one may be mostly the k-mesh's noise.", "At Mg the asymmetry comes out as 0.00, and 25Mg's coupling and highest NQR line as 0.15 and 0.045 MHz. Only Vzz is given as a value, and it shows only that the gradient is near zero, since in a metal so small a one may be mostly the k-mesh's noise."]}, "run_times": {"this_property": ["r²SCAN single point with electric field gradients (4 atoms, 15,552 k-points): 93 s on 4 vCPUs (Intel Xeon).", "r²SCAN single point with electric field gradients on a coarser k-mesh as a check (4 atoms, 6,084 k-points): 41 s on 4 vCPUs (Intel Xeon).", "r²SCAN single point (4 atoms, 3,328 k-points): 28 s on 4 vCPUs (Intel Xeon).", "Together these used 11 vCPU-minutes."]}}